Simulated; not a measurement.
{"formula": "La2O2(CN2)", "space_group": "P-3m1", "property": "band gap", "method": {"name": "HSE06, without phonons or spin–orbit coupling, but for the values that name the coupling", "program": "dft"}, "notes": ["HSE06's band edges were sought on its k-mesh, at points where the ground state's bands lie at or near their edges, and where its own levels pointed to a narrower gap. So a place that symmetry doesn't fix is usually taken from those bands, and is only rough.", "Coordinates of k are in the reciprocal axes of the conventional cell."], "structure": {"cell": {"a": 3.999, "c": 8.404}, "sites": [["La", "2d", "1/3", "2/3", 0.3173], ["C", "1a", 0, 0, 0], ["O", "2d", "1/3", "2/3", 0.6034], ["N", "2c", 0, 0, 0.1462]], "relaxed_in": "r²SCAN", "starting_structure": "a calculated one, made by putting other elements into a structure from the Materials Project or the Crystallography Open Database and relaxing it with the learned potential PET-OMat"}, "values": {"band_gap_eV": 5.07, "gap_type": "indirect, but nearly direct", "valence_top_at": "near k = (0.11, 0.05, 0.07)", "conduction_bottom_at": "Γ", "least_direct_gap_eV": 5.08, "least_direct_gap_at": "Γ", "band_gap_with_spin_orbit_eV": 5.07}, "ground_state": {"method": "r²SCAN", "program": "dft", "energy_above_hull_meV_per_atom": 0, "band_gap_eV": 4.07, "magnetic_order": "none"}, "notes_on_the_results": {"notes": ["At their nearest, the two edges' k-points lie 0.25 Å⁻¹ apart.", "Spin–orbit coupling doesn't change the gap in r²SCAN on this structure, and so is taken not to change HSE06's."], "on_the_method": {"known_error": "In our tests on crystals other than halides to which it gave 4 to 6 eV, HSE06 missed 14 measured band gaps by 0.4 eV on average, nearly always too narrow, and 28 edges of absorption by as much, either way."}}, "run_times": {"this_property": ["HSE06 single point with band energies (7 atoms, 75 k-points, bands at 7 k-points): 13 s on 16 vCPUs (AMD EPYC).", "r²SCAN+SOC single point with band energies (7 atoms, 108 k-points, with a search for the band edges over many further k-points): 7 s on 16 vCPUs (AMD EPYC).", "Together these used 5.3 vCPU-minutes.", "Of these, the runs added for a study of the band edges with spin–orbit coupling (methods run: r²SCAN+SOC) used 1.9 vCPU-minutes.", "A calculation may also rest on runs that weren't added for it."]}}